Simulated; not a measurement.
{"formula": "Cs2HfF6", "space_group": "P-3m1", "property": "relaxed structure and ground state", "method": {"name": "vdW-DF-cx", "program": "VASP 6.6.1", "in_general": "The crystal is relaxed with density functional theory in VASP, a plane-wave PAW code, using vdW-DF-cx, a nonlocal van der Waals functional, with spin. DFT starts from a learned potential's guess (PET-MAD or PET-OMat) where that lies near the starting structure, and from the starting structure too where the guess goes far. A few collinear magnetic orders are tried wherever a moment survives, and the relaxation keeps the starting symmetry unless such an order lowers it. All this is at 0 K, for perfectly ordered crystals, without zero-point energy, spin–orbit coupling or a Hubbard U. VASP gives the energies, forces and stresses, and our own optimiser moves the atoms and the cell, with the stress corrected for the finite cutoff."}, "structure": {"cell": {"a": 6.377, "c": 5.033}, "sites": [["Cs", "2d", "1/3", "2/3", 0.2999], ["Hf", "1a", 0, 0, 0], ["F", "6i", 0.1518, 0.8482, 0.779]], "relaxed_in": "vdW-DF-cx", "starting_structure": "a measured one from the Crystallography Open Database", "before_relaxation": {"space_group": "P-3m1", "cell": {"a": 6.39, "c": 5}, "sites": [["Cs", "2d", "1/3", "2/3", 0.308], ["Hf", "1a", 0, 0, 0], ["F", "6i", 0.16, 0.84, 0.802]]}}, "values": {"volume_Å3_per_atom": 19.69, "density_g_per_cm3": 5.23, "formation_energy_eV_per_atom": -3.542, "band_gap_eV": 7.57, "least_direct_gap_eV": 7.57, "magnetic_order": "none"}, "measured": ["Measured at an unlisted temperature: a = 6.390 Å and c = 5.000 Å (Bode and Teufer, Zeitschrift für anorganische und allgemeine Chemie 283, 18, 1956; COD 1534289). The relaxed volume is 0.2% larger. In the measured cell, the relaxed fractional coordinates put every atom within 0.15 Å of its measured place."], "notes_on_the_results": {"notes": ["Relaxed Cs₂HfF₆: space group P-3m1, 9 atoms in the primitive cell, 19.69 Å³ per atom, 5.23 g/cm³", "Neighbours: Cs has 12 F (3 at 3.14, 6 at 3.22 and 3 at 3.30 Å) [CsF₁₂ anticuboctahedron]. Hf has 6 F at 2.01 Å [HfF₆ octahedron]. F has 1 Hf at 2.01 Å and 4 Cs (1 at 3.14, 2 at 3.22 and 1 at 3.30 Å). The shortest Cs–Hf distance is 3.98 Å.", "DFT ends in this structure both from the starting structure and from a learned potential's guess.", "Formation energy: −3.542 eV per atom, from bcc Cs (space group Im-3m), hcp Hf (space group P6_3/mmc) and F₂ molecules.", "Magnetism: no moments survive from a start with parallel spins.", "Band gap (vdW-DF-cx): 7.57 eV, direct, at Γ. The valence bands are as high at a point near k = (0, 0, 0.25), to within 0.01 eV. Here k is in the reciprocal axes of the conventional cell."]}, "run_times": {"this_calculation": ["VASP, vdW-DF-cx single point, 3 runs (9 atoms): from 27 s (36 k-points, spin-polarised, light settings) to 64 s (150 k-points) on 16 vCPUs, summing to 2.6 min.", "The learned potential PET-OMat, finite-difference Hessian to precondition DFT's relaxation, 2 runs (9 atoms): 8 to 10 s each on 4 vCPUs (Intel Xeon).", "VASP, vdW-DF-cx relaxation, 2 runs (9 atoms, 36 k-points): 79 s (3 steps) and 2.2 min (4 steps) on 16 vCPUs (Intel Xeon).", "VASP, vdW-DF-cx single point with band energies (9 atoms, 60 k-points, bands at 85 k-points): 92 s on 16 vCPUs (Intel Xeon).", "Together these used 2.1 vCPU-hours."]}}